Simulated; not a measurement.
{"formula": "ZrGeTe4", "space_group": "Cmc2_1", "property": "an insulator's quasiparticle gap, as photoemission measures it", "method": {"name": "G₀W₀, starting from the crystal as relaxed in r²SCAN+rVV10", "program": "dft", "settings": {"start": "PBE"}, "as_run": ["G₀W₀ from PBE, by the DFT code, on the structure that r²SCAN+rVV10 relaxed in the DFT code, with the screening's full dependence on frequency and without spin–orbit coupling or phonons."], "by_quantity": ["band gap, least direct gap: G₀W₀ from PBE"], "in_general": "One step of many-body perturbation theory corrects a starting functional's band edges for screened exchange and correlation. Excitons, phonons and spin–orbit coupling, which usually lower absorption edges, are left out. Started from r²SCAN it averaged 0.1 eV above 24 simple solids' measured gaps, and started from HSE06 0.3, scattering by 0.2. From r²SCAN, shallow filled d levels left gaps too narrow, by 1.4 eV in CuCl and 0.5 in ZnO, probably partly because our basis is incomplete. The DFT code calculates the quasiparticle levels. Our own scripts extrapolate them in plane waves and k-points, interpolate the corrections onto the crystal's denser bands, and for heavy atoms may estimate spin–orbit coupling from its effect in r²SCAN.", "caveats": ["One step of GW depends on its start. From PBE it usually leaves gaps too narrow, most with shallow filled d levels, or where it more than doubles PBE's gap."]}, "notes": ["G₀W₀ from PBE, by the DFT code, on the structure that r²SCAN+rVV10 relaxed in the DFT code, with the screening's full dependence on frequency and without spin–orbit coupling or phonons."], "caution": "Some of these results are doubtful; see the notes after them.", "structure": {"cell": {"a": 4.007, "b": 16.194, "c": 11.078}, "sites": [["Zr", "4a", 0, 0.1529, 0], ["Ge", "4a", 0, 0.2716, 0.1911], ["Te", "4a", 0, 0.1208, 0.7264], ["Te", "4a", 0, 0.2217, 0.4233], ["Te", "4a", 0, 0.3994, 0.6859], ["Te", "4a", 0, 0.4815, 0.4698]], "relaxed_in": "r²SCAN+rVV10", "starting_structure": "a measured one from the Crystallography Open Database"}, "values": {"band_gap_by_G₀W₀_from_PBE_in_eV": 0.64, "least_direct_gap_by_G₀W₀_from_PBE_in_eV": 0.72, "excess_of_the_least_direct_gap_over_the_band_gap_by_G₀W₀_from_PBE_in_eV": 0.08}, "notes_on_the_results": {"notes": ["Band gap by G₀W₀: 0.64 eV, indirect, from the zone-boundary point k = (0, 1, 0) to the zone-boundary point k = (0, 0, 0.5). The least direct gap is 0.72 eV, at the zone-boundary point k = (0, 1, 0). Here k is in the reciprocal axes of the conventional cell.", "In PBE, G₀W₀'s two edge states lie 0.27 eV apart. With bare exact exchange in place of PBE's exchange and correlation they would lie 4.9 eV apart, so screening takes back 4.3 eV. The quasiparticles' weights Z are 0.73 at the top and 0.72 at the bottom.", "Convergence: 20 k-points, with the screening and the empty bands cut off at 100 eV, give an unconverged 0.63 eV. Extrapolating the mesh, from 10 and 20 points, changes that by −0.03 eV. Extrapolating the basis, by runs with harder PAW files and cutoffs of up to 260 eV on a coarser mesh, and by a remainder that is fitted to higher cutoffs in small cells, changes it by +0.05 eV. An edge lies between the mesh's points, where the correction is interpolated. The numerical error is about ±0.06 eV, mostly from the basis.", "So narrow a gap in PBE screens too strongly, and one step of GW from it is unreliable. Spin–orbit coupling narrows r²SCAN's gap by 0.10 eV."], "on_the_method": {"caveats": ["So narrow a gap in PBE screens too strongly, and one step of GW from it is unreliable.", "An edge lies between the mesh's points, where the correction is interpolated. The numerical error is about ±0.06 eV, mostly from the basis."], "uncertainty_of_the_calculation": {"band gap": "0.06 eV"}}}, "run_times": {"this_calculation": ["G₀W₀@PBE quasiparticle energies with their ground state, 3 runs (12 atoms): from 3.1 min (3 k-points, 968 bands, 105 eV screening cutoff) to 10 min (10 k-points, 906 bands, 100 eV screening cutoff) on 4 vCPUs, summing to 17 min.", "G₀W₀@PBE quasiparticle energies with their ground state, 2 runs (12 atoms): 3.8 min (3 k-points, 1,820 bands, 165 eV screening cutoff) and 20 min (20 k-points, 906 bands, 100 eV screening cutoff) on 16 vCPUs.", "G₀W₀@PBE quasiparticle energies with their ground state (12 atoms, 3 k-points, 3,512 bands, 260 eV screening cutoff): 12 min on 60 vCPUs (AMD EPYC).", "r²SCAN+rVV10 single point with band energies (12 atoms, 81 k-points, bands at 10 k-points): 18 s on 4 vCPUs (AMD EPYC).", "r²SCAN single point, 2 runs (12 atoms): 9 s (24 k-points) and 18 s (120 k-points) on 4 vCPUs (AMD EPYC).", "r²SCAN single point with band energies (12 atoms, 81 k-points, bands at 100 k-points): 24 s on 16 vCPUs (AMD EPYC).", "r²SCAN single point with band energies, 2 runs (12 atoms, 81 k-points): 25 s (bands at 2 k-points) and 30 s (bands at 18 k-points) on 4 vCPUs.", "r²SCAN+SOC single point with band energies (12 atoms, 81 k-points, with a search for the band edges over many further k-points): 33 s on 16 vCPUs (AMD EPYC).", "Together these used 20 vCPU-hours."]}}